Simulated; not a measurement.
{"formula": "Mo4FeB3", "space_group": "I4/mcm", "property": "Bader charges", "method": {"name": "r²SCAN, with Bader's analysis of the density", "program": "our DFT code", "known_error": "In our tests on over 100 crystals, our DFT code's and VASP's mean charges of an element differed by 0.01 e in the median, and by about 0.3 e at most, in perchlorates, where our DFT code's match a calculation with all the electrons."}, "notes": ["Sites are numbered by element in the order of the structure's list, and are given only where an element's atoms differ by 0.05 e or more.", "A Bader charge is not an oxidation state: in a salt it's usually smaller, and in an alloy it also counts how the atoms share the space.", "Our own script averages the atoms' charges, and gives any maximum of the density on a bond between two like atoms of a non-metal or metalloid to those atoms.", "Electrons between the atoms, as in an electride, count as an atom's unless the density has a maximum there.", "The remaining notes are on the crystal's structure and ground state.", "r²SCAN puts the magnetic metals Cr, Fe and Co too low in energy beside many of their compounds, so one that has been made can seem unstable, most of all where that element is among its competing phases.", "A non-collinear magnetic order, of which none was calculated, may be lower.", "r²SCAN can give a metal moments that are too large, or that the real one lacks, and can choose the wrong order."], "structure": {"cell": {"a": 5.698, "c": 10.97}, "sites": [["Mo", "16l", 0.1736, 0.6736, 0.144], ["Fe", "4c", 0, 0, 0], ["B", "4a", 0, 0, 0.25], ["B", "8h", 0.3829, 0.8829, 0]], "relaxed_in": "r²SCAN", "starting_structure": "a calculated one, made by putting other elements into a structure from the Materials Project or the Crystallography Open Database and relaxing it with the learned potential PET-OMat"}, "values": {"mean_charges_e": {"Mo": 0.65, "Fe": 0.29, "B": -0.97}, "charges_of_unlike_sites_e": {"B1": -1.07, "B2": -0.92}, "mean_basin_volumes_Å3": {"Mo": 13.1, "Fe": 9.7, "B": 9.0}}, "ground_state": {"method": "r²SCAN", "program": "our DFT code", "energy_above_hull_meV_per_atom": 24, "magnetic_order": "antiferromagnetic"}, "run_times": {"this_property": ["Our DFT code, r²SCAN single point with Bader charges (32 atoms, 288 k-points, spin-polarised): 92 s on 16 vCPUs (AMD EPYC)."]}}